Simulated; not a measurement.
{"formula": "SrV2SbO8", "space_group": "C2/m", "property": "plasma frequency and Fermi velocity", "method": {"name": "r²SCAN+U (U = 1 eV on V)", "program": "The DFT code and BoltzTraP2 26.3.1", "known_error": "In our tests on 28 metals, its plasma frequencies missed the measured ones by 13% in the median and were mostly too high, most of all in the magnets Fe and FeSn, at 1.7 and 2.6 times the measured."}, "notes": ["BoltzTraP2 interpolated the bands from 866 irreducible k-points. The sums over the Fermi surface are at 300 K, without spin–orbit coupling. The plasma frequency is Drude's, unscreened. All electrons are taken to have one mean free path λ, which isn't calculated. Correlations that make electrons heavier are left out."], "caution": "The crystal's structure or ground state is in some doubt; see the notes after the results.", "structure": {"cell": {"a": 8.501, "b": 5.759, "c": 7.354, "beta": 92.59}, "sites": [["Sr", "2a", 0, 0, 0], ["V", "4i", 0.3732, 0, 0.723], ["Sb", "2c", 0, 0, 0.5], ["O", "4i", 0.2358, 0, 0.5433], ["O", "4i", 0.2912, 0, 0.922], ["O", "8j", 0.0164, 0.2412, 0.2953]], "relaxed_in": "r²SCAN+U (U = 1 eV on V)", "starting_structure": "a calculated one from the Alexandria database"}, "values": {"plasma_frequency_eV": 1.44, "rms_fermi_velocity_1e5_m_per_s": 2.35, "resistivity_times_mean_free_path_1e-16_ohm_m2": 55.9, "lowest_plasma_frequency_eV": 0.48, "highest_plasma_frequency_eV": 2.3, "resistivity_times_mean_free_path_along_best_axis_1e-16_ohm_m2": 22.0, "resistivity_times_mean_free_path_along_worst_axis_1e-16_ohm_m2": 481}, "ground_state": {"method": "r²SCAN+U", "program": "dft", "energy_above_hull_meV_per_atom": 86, "magnetic_order": "none"}, "notes_on_the_results": {"notes": ["The plasma frequency is 2.30 eV along b, 0.84 at 2° from the normal to the bc plane and 0.48 at 2° from c, with a root mean square of 1.44. On their own k-mesh, these sums have 0.22 states per eV and atom at the Fermi level.", "The resistivity times λ is 22.0 × 10⁻¹⁶ Ω m² along b, 163 normal to the bc plane and 481 along c, with a harmonic mean of 55.9.", "The remaining notes are on the crystal's structure and ground state.", "The ground state's Fermi level lies about 0.3 eV above a gap of about 3.0 eV, with 1 electron between them for every 12 atoms.", "The crystal comes out as a metal with its U, which suits insulators: a U favours moments, and an order of charges or orbitals that would open a gap can be missed."]}, "run_times": {"this_property": ["r²SCAN+U single point with band energies, 5 runs (12 atoms, 480 k-points): from 11 s (bands at 320 k-points) to 28 s (bands at 866 k-points) on 16 vCPUs (AMD EPYC), summing to 84 s.", "BoltzTraP2, band interpolation and Boltzmann transport, 3 runs (12 atoms, 1 band): from 2 s (115 irreducible k-points) to 5 s (866 irreducible k-points) on 4 vCPUs, summing to 9 s.", "Together these used 23 vCPU-minutes."]}}